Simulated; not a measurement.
{"formula": "Na3BaSr2BiSb2", "space_group": "Amm2", "property": "refractive index and optical absorption", "method": {"name": "r²SCAN+rVV10 by independent particles, moved to HSE06's gap, without excitons, local fields, phonons or spin–orbit coupling", "program": "dft", "known_error": "In our tests on 54 crystals with direct gaps over 1.2 eV, it missed the refractive index measured below the gap by 3% on average, while Abbe numbers were about a quarter too high, and absorption near the edge was often only half the measured."}, "notes": ["If p, d or f levels of Bi and Sb form a band edge, spin–orbit coupling mixes them, which can brighten a weak or forbidden transition, though not one that parity forbids, and can shrink the spread between polarisations.", "The onsets share the error of HSE06's gap. In our tests on 56 compounds of Tl, Pb or Bi, HSE06 without spin–orbit coupling missed the measured gap by 0.5 eV on average, and was usually too wide.", "The remaining notes are on the crystal's structure and ground state.", "Without spin–orbit coupling, the gap in r²SCAN+rVV10 of a compound of Pb, Bi or Po can be far wider than the real one, as it is in PbTe and Bi₂Te₃.", "With spin–orbit coupling a gap in r²SCAN+rVV10 is usually too narrow, so it needn't be nearer the real one than the gap without."], "caution": "Some of these results are doubtful; see the notes after them.", "structure": {"cell": {"a": 4.939, "b": 14.58, "c": 8.256}, "sites": [["Na", "2a", 0, 0, 0], ["Na", "4d", 0, 0.122, 0.3647], ["Ba", "2b", 0.5, 0, 0.6703], ["Sr", "4e", 0.5, 0.2102, 0.0359], ["Bi", "2b", 0.5, 0, 0.2371], ["Sb", "4d", 0, 0.1712, 0.7468]], "relaxed_in": "r²SCAN+rVV10", "starting_structure": "a calculated one from the Open Quantum Materials Database"}, "values": {"refractive_index_at_long_wavelengths": 2.98, "electronic_permittivity": 8.86, "refractive_index_at_589_nm": 3.89, "refractive_index_at_589_nm_by_polarisation": {"along a": 3.58, "along b": 4.13, "along c": 3.98}, "birefringence_at_long_wavelengths": 0.009, "birefringence_at_589_nm": 0.555, "abbe_number": null, "onset_of_direct_absorption_at_1_per_μm_eV": 1.61, "onset_above_band_gap_eV": 0.26, "onset_of_direct_absorption_at_10_per_μm_eV": 2.05, "direct_absorption_at_589_nm_per_μm": 11, "efficiency_of_an_ideal_solar_cell_0.5_μm_thick_by_direct_absorption_percent": 27.2}, "ground_state": {"method": "r²SCAN+rVV10", "program": "dft", "energy_above_hull_meV_per_atom": 3, "magnetic_order": "none"}, "notes_on_the_results": {"notes": ["Every transition is moved up by 0.09 eV, which makes the least direct gap 1.35 eV, as in HSE06. That is also its band gap.", "The transition across r²SCAN+rVV10's least direct gap, at Γ, is weak: its Kane energy 2|p|²/m is 0.83 eV, as a mean over polarisations (2.5 along a, 0.00 along b and 0.00 along c). The first transition at that point whose mean Kane energy is 1 eV or more lies 0.09 eV higher.", "Some polarisation reaches 1 per μm at 1.43 eV, and at 1.67 eV all of them do, a spread of 0.25 eV. By axis, it is first reached at 1.43 eV along a, 1.67 eV along b and 1.62 eV along c.", "Up to 8 eV, the mean ε₂, smoothed by 0.1 eV, has a peak of 17 at 3.0 eV.", "Light of 589 nm lies above the direct gap, so the index there is the real part of a complex one, which we haven't tested and which can change fast with the wavelength. The mean index rises by 0.2306 from 656 to 486 nm, for an Abbe number of 12.6, which doesn't count, since the crystal absorbs at or near those wavelengths.", "Sunlight (AM1.5G) offers 34.8 mA/cm² above the band gap of 1.35 eV, of which a film 500 nm thick on a mirror, with no reflection at its front, absorbs 28.3. With only the radiative loss of a perfect absorber with that gap, a film's efficiency would be 27.2%.", "Spin–orbit coupling, which is left out, narrows the least direct gap by 0.33 eV, and may move the onsets by as much. A solar cell's efficiency could be far from this one."]}, "run_times": {"this_property": ["HSE06 single point with band energies (9 atoms, 48 k-points, bands at 2 k-points): 21 s on 16 vCPUs (AMD EPYC).", "r²SCAN+rVV10 single point with independent-particle optics (9 atoms, 60 k-points, 118 bands, k·p interpolation between the k-points): 59 s on 4 vCPUs (AMD EPYC).", "r²SCAN+rVV10 single point with independent-particle optics (9 atoms, 60 k-points, 1 k-point for the optics, 31 empty bands): 35 s on 4 vCPUs (AMD EPYC).", "Together these used 12 vCPU-minutes."]}}